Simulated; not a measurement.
{"formula": "Pb2ZrTiO6", "space_group": "P4mm", "property": "large polarons", "method": {"name": "r²SCAN, by Fröhlich's model and Feynman's solution of it, from the band masses, the Born charges and the vibrations at Γ", "program": "dft", "known_error": "In our tests on six simple semiconductors and halides, the electrons' coupling lay within 20% of the value that follows from measurements in five (listed by Devreese, arXiv:cond-mat/0004497) and was half of it in CuCl (whose measured phonon we took from memory), and holes, edges of d or f bands and compounds of Pb, Bi or Po weren't tested."}, "notes": ["Spin–orbit coupling is left out. Where an edge is made of the levels of Pb, other than s levels, it can change that carrier's mass severalfold, and the other values change with the mass.", "Masses are in electron masses, at the polar phonons' energy from each band edge, and α is the Fröhlich coupling. The model leaves out short-range forces, which can trap a carrier whatever its α.", "The remaining notes are on the crystal's structure and ground state.", "The gap in r²SCAN is typically 20 to 30% too narrow, by our tests."], "caution": "Some of these results are doubtful; see the notes after them.", "values": {"electron_frohlich_coupling": null, "electron_polaron_binding_meV": null, "electron_polaron_mass_m_e": null, "hole_frohlich_coupling": 2.32, "hole_polaron_binding_meV": 122, "hole_polaron_mass_m_e": 0.96, "mean_longitudinal_polar_phonon_meV": 52}, "structure": {"cell": {"a": 3.999, "c": 8.565}, "sites": [["Pb", "1a", 0, 0, 0], ["Pb", "1a", 0, 0, 0.4698], ["Zr", "1b", 0.5, 0.5, 0.711], ["Ti", "1b", 0.5, 0.5, 0.2056], ["O", "1b", 0.5, 0.5, 0.4109], ["O", "1b", 0.5, 0.5, 0.9393], ["O", "2c", 0.5, 0, 0.1733], ["O", "2c", 0.5, 0, 0.6519]], "relaxed_in": "r²SCAN", "starting_structure": "a calculated one from the Materials Project"}, "ground_state": {"method": "r²SCAN", "program": "dft", "energy_above_hull_meV_per_atom": 37, "magnetic_order": "none"}, "notes_on_the_results": {"notes": ["ε∞ is 5.91 and ε₀ is too large to be sure of, and 1/ε∞ − 1/ε₀, as a mean over directions, is 0.169. The longitudinal polar modes that screen most lie between 22 and 88 meV. One mean stands for them only roughly.", "Electrons, at Γ: by our interpolation, one of their bands is flat, or curves the other way, in some direction, so no mass is given, and the model isn't applied.", "Holes, at X: the conductivity mass is 0.59, and α uses ⟨√m⟩² = 0.62. Summed over the polar modes, α is 2.32, and with a mean phonon of 51 meV the length √(ħ/2mω) is 11.0 Å. The polaron is bound by 122 meV, and its mass is 0.96. By direction and band, the masses run from about 0.33 to 1.2 or more, so one mass stands for them only roughly.", "Each band within 0.12 eV of an edge is calculated out to 0.4 Å⁻¹ from it, and interpolated smoothly between the calculated directions. The conductivity mass is from the carriers' mean squared speed in those bands, by Boltzmann's weights. Their kT is set to two fifths of the phonons' energy, so that a parabolic band's current would be carried at that energy.", "For the coupling and the range of masses, a band is taken as a parabola in each direction, which understates α and the polaron's mass where it flattens further out. Where it doesn't reach the phonons' energy, the parabola is fitted where it comes nearest to that, and is rough. In the coupling, a split-off band counts by its Boltzmann factor at 300 K, or is left out if it's over 0.04 eV away and flat in some direction. A polaron's mass is the conductivity mass times the factor that Feynman's whole solution gives for the ellipsoid that best fits its band.", "The lowest vibration at Γ, at 7i cm⁻¹, is too near zero to tell whether the crystal would distort.", "The remaining notes are on the crystal's structure and ground state.", "Another structure of this formula, one from the Materials Project in space group P4mm too but with its atoms arranged differently, lies 16 meV per atom below the crystal."]}, "run_times": {"this_property": ["r²SCAN DFPT Γ-point phonons, permittivity and Born charges with their ground state (10 atoms, 100 k-points, further k-points of its own for the field's response): 21 s on 16 vCPUs (AMD EPYC).", "r²SCAN DFPT Γ-point phonons with their ground state (10 atoms, 432 k-points): 55 s on 16 vCPUs (AMD EPYC).", "r²SCAN single point with band energies, 3 runs (10 atoms, 64 k-points): from 15 s (bands at 49 k-points) to 27 s (bands at 169 k-points) on 4 vCPUs, summing to 59 s.", "Together these used 24 vCPU-minutes."]}}